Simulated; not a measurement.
{"formula": "RbBiMn2Cl8", "space_group": "P-1", "property": "effective masses", "method": {"name": "r²SCAN+U+rVV10 without spin–orbit coupling or phonons, as the bare bands' conductivity masses, averaged over each edge's carriers at 300 K", "program": "The DFT code and BoltzTraP2 26.3.1"}, "notes": ["A carrier's mass is the harmonic mean over directions.", "The distance to the next band is the least at one k-point, among the states within 0.1 eV of the edge.", "Spin–orbit coupling on its heavy atoms can change the masses markedly.", "The moments are held in their order, which a real crystal may have lost at 300 K. Another order, even of nearly the same energy, can halve or double a heavy mass.", "These masses can depend strongly on the U, and with the same U two codes differed by a quarter in one of our tests. Real carriers in such a crystal may hop as small polarons, which are left out.", "The remaining notes are on the crystal's structure and ground state.", "In our tests on five chlorides and bromides, the gap in r²SCAN with a U was up to 1.5 eV too narrow.", "With spin–orbit coupling a gap in r²SCAN+U+rVV10 is usually too narrow, so it needn't be nearer the real one than the gap without.", "r²SCAN+U+rVV10 can choose the wrong magnetic order, or give one to a crystal that really has none."], "caution": "Some of these results are doubtful; see the notes after them.", "values": {"electron_mass_mₑ": 2.3, "electron_masses_by_direction_mₑ": {"at 3° from [1−10]": 0.97, "at 13° from [111]": 5.2, "at 8° from [11−1]": 18}, "electron_density_of_states_mass_mₑ": 3.7, "effective_density_of_conduction_states_at_300_K_per_cm3": 1.8e+20, "distance_to_the_next_conduction_band_of_its_spin_eV": 0.15, "hole_mass_mₑ": 23, "hole_masses_by_direction_mₑ": {"at 26° from the normal to the bc plane": 15, "at 17° from b": 24, "at 18° from [1−11]": 50}, "hole_density_of_states_mass_mₑ": 10, "effective_density_of_valence_states_at_300_K_per_cm3": 8.4e+20, "distance_to_the_next_valence_band_of_its_spin_eV": 0.06}, "structure": {"cell": {"a": 6.252, "b": 6.434, "c": 8.95, "alpha": 75.52, "beta": 79.16, "gamma": 79.99}, "sites": [["Rb", "1a", 0, 0, 0], ["Bi", "1b", 0, 0, 0.5], ["Mn", "2i", 0.4683, 0.4549, 0.2181], ["Cl", "2i", 0.1489, 0.6859, 0.7433], ["Cl", "2i", 0.2461, 0.7831, 0.2905], ["Cl", "2i", 0.3185, 0.2463, 0.4773], ["Cl", "2i", 0.3925, 0.2744, 0.0307]], "relaxed_in": "r²SCAN+U+rVV10 (U = 1.7 eV on Mn)", "starting_structure": "a calculated one from the Alexandria database"}, "ground_state": {"method": "r²SCAN+U+rVV10", "program": "dft", "energy_above_hull_meV_per_atom": 81, "magnetic_order": "antiferromagnetic"}, "notes_on_the_results": {"notes": ["The magnetic cell is twice as large as the crystal's primitive cell. That folds the bands, so the next band can be the same one, brought from another wavevector.", "The remaining notes are on the crystal's structure and ground state.", "The crystal's relaxation moved far from the starting structure."], "on_the_method": {"known_error": "We have no test on magnets or on bands as narrow as its holes', whose masses depend strongly on the functional and the U, and whose real carriers often hop as small polarons."}}, "run_times": {"this_property": ["r²SCAN+U+rVV10 single point with band energies, 6 runs (24 atoms, 72 k-points, spin-polarised): from 30 s (bands at 51 k-points) to 3.7 min (bands at 320 k-points) on 16 vCPUs, summing to 13 min.", "BoltzTraP2, band interpolation and Boltzmann transport (24 atoms, 12 bands, 571 irreducible k-points): 8 s on 4 vCPUs (Intel Xeon).", "Together these used 3.4 vCPU-hours."]}}